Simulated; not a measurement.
{"formula": "C18H16N4O2S", "space_group": "P1", "property": "Bader charges", "method": {"name": "r²SCAN+rVV10, with Bader's analysis of the density", "program": "our DFT code", "known_error": "In our tests on over 100 crystals, our DFT code's and VASP's mean charges of an element differed by 0.01 e in the median, and by about 0.3 e at most, in perchlorates, where our DFT code's match a calculation with all the electrons."}, "notes": ["Sites are numbered by element in the order of the structure's list, and are given only where an element's atoms differ by 0.05 e or more.", "A Bader charge is not an oxidation state: in a salt it's usually smaller, and in an alloy it also counts how the atoms share the space.", "Our own script averages the atoms' charges, and gives any maximum of the density on a bond between two like atoms of a non-metal or metalloid to those atoms.", "The remaining notes are on the crystal's structure and ground state.", "In a crystal of molecules, the gap in r²SCAN+rVV10 was typically 35 to 45% narrower than by G₀W₀ in our tests."], "structure": {"cell": {"a": 5.96, "b": 7.157, "c": 9.693, "alpha": 101.92, "beta": 92.56, "gamma": 108.37}, "sites": [["C", "1a", 0, 0, 0], ["C", "1a", 0.0085, 0.4557, 0.2708], ["C", "1a", 0.1111, 0.97, 0.2686], ["C", "1a", 0.1319, 0.5272, 0.0157], ["C", "1a", 0.1863, 0.9711, 0.4194], ["C", "1a", 0.2111, 0.5809, 0.6529], ["C", "1a", 0.2435, 0.5195, 0.242], ["C", "1a", 0.2816, 0.0293, 0.1783], ["C", "1a", 0.281, 0.7898, 0.7149], ["C", "1a", 0.3963, 0.524, 0.5995], ["C", "1a", 0.4039, 0.3268, 0.5205], ["C", "1a", 0.5169, 0.8899, 0.7066], ["C", "1a", 0.6592, 0.1058, 0.7558], ["C", "1a", 0.7027, 0.4309, 0.9132], ["C", "1a", 0.816, 0.9326, 0.0793], ["C", "1a", 0.8301, 0.4291, 0.1645], ["C", "1a", 0.873, 0.9181, 0.2162], ["C", "1a", 0.8912, 0.4635, 0.0327], ["H", "1a", 0.0325, 0.4757, 0.6466], ["H", "1a", 0.0546, 0.8524, 0.4555], ["H", "1a", 0.0733, 0.1746, 0.5721], ["H", "1a", 0.1865, 0.5561, 0.9144], ["H", "1a", 0.162, 0.8655, 0.761], ["H", "1a", 0.3568, 0.9448, 0.4268], ["H", "1a", 0.3887, 0.5421, 0.3224], ["H", "1a", 0.4684, 0.0671, 0.2155], ["H", "1a", 0.4424, 0.1466, 0.9112], ["H", "1a", 0.574, 0.5021, 0.9533], ["H", "1a", 0.6323, 0.892, 0.0349], ["H", "1a", 0.6449, 0.3828, 0.1836], ["H", "1a", 0.7332, 0.8658, 0.2813], ["H", "1a", 0.7826, 0.4972, 0.828], ["H", "1a", 0.9637, 0.0201, 0.8943], ["H", "1a", 0.964, 0.4278, 0.3734], ["O", "1a", 0.5796, 0.3175, 0.4599], ["O", "1a", 0.8498, 0.1765, 0.7079], ["N", "1a", 0.2103, 0.164, 0.5153], ["N", "1a", 0.2295, 0.0455, 0.0468], ["N", "1a", 0.3063, 0.5567, 0.1174], ["N", "1a", 0.5718, 0.2168, 0.8541], ["S", "1a", 0.6531, 0.7279, 0.6205]], "relaxed_in": "r²SCAN+rVV10", "starting_structure": "a measured one from the Crystallography Open Database"}, "values": {"mean_charges_e": {"C": 0.3, "H": 0.13, "O": -1.24, "N": -1.3, "S": 0.3}, "charges_of_unlike_sites_e": {"C1": 0.54, "C2": -0.04, "C3": 0.0, "C4": 0.55, "C5": 0.38, "C6": -0.01, "C7": 0.54, "C8": 0.55, "C9": 0.0, "C10": -0.25, "C11": 1.56, "C12": -0.25, "C13": 1.55, "C14": 0.36, "C15": -0.02, "C16": -0.04, "C17": -0.03, "C18": -0.01, "H1": 0.13, "H2": 0.05, "H3": 0.5, "H4": 0.05, "H5": 0.09, "H6": 0.06, "H7": 0.05, "H8": 0.08, "H9": 0.5, "H10": 0.09, "H11": 0.08, "H12": 0.08, "H13": 0.07, "H14": 0.04, "H15": 0.05, "H16": 0.09}, "mean_basin_volumes_Å3": {"C": 9.3, "H": 5.7, "O": 17.9, "N": 14.7, "S": 24.9}}, "ground_state": {"method": "r²SCAN+rVV10", "program": "our DFT code", "energy_above_hull_meV_per_atom": 208, "magnetic_order": "none"}, "run_times": {"this_property": ["Our DFT code, r²SCAN+rVV10 single point with Bader charges (41 atoms, 120 k-points): 34 s on 16 vCPUs (AMD EPYC)."]}}